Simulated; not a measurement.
{"formula": "NbN", "space_group": "I4_1md", "property": "Bader charges", "method": {"name": "r²SCAN, with Bader's analysis of the density", "program": "our DFT code", "known_error": "In our tests on over 100 crystals, our DFT code's and VASP's mean charges of an element differed by 0.01 e in the median, and by about 0.3 e at most, in perchlorates, where our DFT code's match a calculation with all the electrons."}, "notes": ["A Bader charge is not an oxidation state: in a salt it's usually smaller, and in an alloy it also counts how the atoms share the space.", "Our own script averages the atoms' charges, and gives any maximum of the density on a bond between two like atoms of a non-metal or metalloid to those atoms."], "caution": "The crystal's structure or ground state is in some doubt; see the notes after the results.", "values": {"mean_charges_e": {"Nb": 1.59, "N": -1.59}, "mean_basin_volumes_Å3": {"Nb": 11.6, "N": 10.2}}, "structure": {"cell": {"a": 2.904, "c": 10.308}, "sites": [["Nb", "4a", 0, 0, 0], ["N", "4a", 0, 0, 0.4184]], "relaxed_in": "r²SCAN", "starting_structure": "a calculated one from the Alexandria database"}, "ground_state": {"method": "r²SCAN", "program": "our DFT code", "energy_above_hull_meV_per_atom": 40, "magnetic_order": "none"}, "notes_on_the_results": {"notes": ["The remaining notes are on the crystal's structure and ground state.", "The crystal lies 40 meV per atom above another structure of this formula, one built by analogy with a form of TaN, in space group P-62m.", "Another structure of this formula, one from the Materials Project in space group P-6m2, lies 34 meV per atom below the crystal.", "At its size, the gap in r²SCAN is typically 20 to 40% too narrow, by our tests, and can be under half the real one."]}, "run_times": {"this_property": ["Our DFT code, r²SCAN single point with Bader charges (4 atoms, 972 k-points): 7 s on 4 vCPUs (AMD EPYC)."]}}